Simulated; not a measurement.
{"formula": "Ba6RhAu3", "space_group": "P2_1/c", "property": "Mössbauer parameters", "of": {"nucleus": "197Au"}, "method": {"name": "r²SCAN", "program": "dft", "known_error": "Those of linear gold(I) were 11 to 38% too small, and those of square-planar gold(III) up to 1.9 mm/s off, most of all where the measured one is near zero."}, "notes": ["Spin–orbit coupling is left out, which can move the gradients at and beside Au. In our tests it moved some heavy elements' by next to nothing, and Bi's in Bi₂Se₃ by over half.", "The line was fitted to shifts from −1.47 to +2.45 mm/s, so one outside that range may be further off."], "structure": {"cell": {"a": 7.927, "b": 8.614, "c": 13.699, "beta": 121.97}, "sites": [["Ba", "4e", 0.0893, 0.0559, 0.2412], ["Ba", "4e", 0.2473, 0.6941, 0.0797], ["Ba", "4e", 0.3723, 0.1718, 0.0628], ["Rh", "2a", 0, 0, 0], ["Au", "2d", 0.5, 0, 0.5], ["Au", "4e", 0.3133, 0.1056, 0.7678]], "relaxed_in": "r²SCAN", "starting_structure": "a calculated one from the Alexandria database"}, "values": {"sites": {"Au1": {"isomer_shift_mm_per_s": null, "quadrupole_splitting_mm_per_s": -1.03, "Vzz_1e21_V_per_m2": -8.95, "asymmetry": 0.71, "Vzz_axis": "at 84° to its shortest bond (to Ba)"}, "Au2": {"isomer_shift_mm_per_s": null, "quadrupole_splitting_mm_per_s": -1.1, "Vzz_1e21_V_per_m2": -9.47, "asymmetry": 0.77, "Vzz_axis": "at 82° to its shortest bond (to Ba)"}}}, "ground_state": {"method": "r²SCAN", "program": "dft", "energy_above_hull_meV_per_atom": 18, "magnetic_order": "none"}, "notes_on_the_results": {"notes": ["The parameters are for atoms at rest. Velocities are for the γ ray of 77.3 keV. The splitting has the sign of eQVzz, for the ground level's tabulated quadrupole moment Q of +547 mb (Stone, IAEA, INDC(NDS)-0833, 2021). A site's number counts its element's sites in the structure's order.", "At Au1 the isomer shift comes out as +8.97 mm/s.", "At Au2 the isomer shift comes out as +7.43 mm/s.", "By Löwdin's projections in the DFT code, Au1's d orbitals hold 9.71 electrons, and dxy + dx²−y² − (dxz + dyz)/2 − dz² is −0.01, with z along the axis of Vzz; Au2's d orbitals hold 9.74 electrons, and dxy + dx²−y² − (dxz + dyz)/2 − dz² is −0.01, with z along the axis of Vzz. These counts move charge from anions to cations, so they compare only between sites with like neighbours, and to about 0.03 electron. A positive imbalance makes Vzz more positive, but uneven p orbitals, which aren't counted, often outweigh it.", "The isomer shift is against a source in Pt, from the density at the nucleus by a straight line that is fitted to the measured shifts of 12 sites. It misses those by nearly a fifth of their range, so the shift isn't given as a value."]}, "run_times": {"this_property": ["r²SCAN single point with electric field gradients (20 atoms, 252 k-points): 2.0 min on 16 vCPUs (Intel Xeon).", "r²SCAN single point with electric field gradients on a coarser k-mesh as a check (20 atoms, 120 k-points): 1.9 min on 4 vCPUs (Intel Xeon).", "r²SCAN single point (20 atoms, 120 k-points): 76 s on 16 vCPUs (Intel Xeon).", "Together these used 60 vCPU-minutes."]}}